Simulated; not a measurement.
{"formula": "AgC6F5", "space_group": "Cmcm", "property": "Raman spectrum", "method": {"name": "harmonic modes at Γ, from force constants by displacements in r²SCAN+rVV10, and Born charges and Raman tensors by perturbation theory in r²SCAN, with Placzek's formula for a powder's areas at 532 nm and 300 K, off resonance", "program": "The DFT code, with our own scripts for the modes, their symmetries and their areas", "known_error": "In our tests on 40 insulators, half of 110 measured Raman lines were met within 1.4%, and nine in ten within 7%; the line of largest area was the one that is measured strongest in 8 of 10 crystals (whose spectra we took from memory), and no efficiency was set against a measured one."}, "notes": ["Strongest means of largest area. Widths aren't calculated, and a narrow line may stand taller.", "Only a few kinds of bond are examined in naming a mode's motion, so it may also stretch others.", "The remaining notes are on the crystal's structure and ground state.", "r²SCAN+rVV10 puts Cu's and Ag's filled d levels too high, so such a compound's gap is typically 1 to 2 eV too narrow, and can close."], "caution": "Some of these results are doubtful; see the notes after them.", "structure": {"cell": {"a": 9.677, "b": 11.279, "c": 5.517}, "sites": [["Ag", "4a", 0, 0, 0], ["C", "4c", 0, 0.1503, 0.25], ["C", "4c", 0, 0.4008, 0.25], ["C", "8g", 0.1216, 0.2168, 0.25], ["C", "8g", 0.1239, 0.3393, 0.25], ["F", "4c", 0, 0.5186, 0.25], ["F", "8g", 0.2429, 0.3996, 0.25], ["F", "8g", 0.245, 0.1619, 0.25]], "relaxed_in": "r²SCAN+rVV10", "starting_structure": "a measured one from the Crystallography Open Database"}, "values": {"lines_allowed_by_symmetry": 33, "strongest_line_cm-1": 109, "strongest_line_percent_of_area": 18, "strongest_line_efficiency_1e-9_per_cm_per_sr": 120, "total_efficiency_1e-9_per_cm_per_sr": 680, "lines": [{"frequency_cm-1": 35, "symmetry": "B1g", "area_percent_of_strongest": null, "kinetic_energy_and_motion": "F 72%, C 28%; shifts C₆F₅ groups"}, {"frequency_cm-1": 99, "symmetry": "B1g", "area_percent_of_strongest": 14, "kinetic_energy_and_motion": "F 69%, C 31%; turns C₆F₅ groups"}, {"frequency_cm-1": 109, "symmetry": "B3g", "area_percent_of_strongest": 100, "kinetic_energy_and_motion": "F 81%, C 19%; turns C₆F₅ groups"}, {"frequency_cm-1": 114, "symmetry": "Ag", "area_percent_of_strongest": 20, "kinetic_energy_and_motion": "F 64%, C 36%; shifts C₆F₅ groups"}, {"frequency_cm-1": 127, "symmetry": "B2g", "area_percent_of_strongest": 22, "kinetic_energy_and_motion": "F 90%; bends C₆F₅ groups"}, {"frequency_cm-1": 141, "symmetry": "B2g", "area_percent_of_strongest": 32, "kinetic_energy_and_motion": "F 91%; turns C₆F₅ groups"}, {"frequency_cm-1": 154, "symmetry": "B3g", "area_percent_of_strongest": 2, "kinetic_energy_and_motion": "F 69%, C 31%; shifts C₆F₅ groups"}, {"frequency_cm-1": 215, "symmetry": "B3g", "area_percent_of_strongest": 5, "kinetic_energy_and_motion": "F 96%; bends C₆F₅ groups"}, {"frequency_cm-1": 257, "symmetry": "B3g", "area_percent_of_strongest": "<1", "kinetic_energy_and_motion": "C 65%, F 35%; bends C₆F₅ groups"}, {"frequency_cm-1": 271, "symmetry": "B1g", "area_percent_of_strongest": "<1", "kinetic_energy_and_motion": "F 98%; bends C₆F₅ groups"}, {"frequency_cm-1": 277, "symmetry": "Ag", "area_percent_of_strongest": 3, "kinetic_energy_and_motion": "F 96%; bends C₆F₅ groups"}, {"frequency_cm-1": 310, "symmetry": "B1g", "area_percent_of_strongest": 1, "kinetic_energy_and_motion": "F 91%; bends C₆F₅ groups"}, {"frequency_cm-1": 347, "symmetry": "Ag", "area_percent_of_strongest": 3, "kinetic_energy_and_motion": "F 83%, C 17%; bends C₆F₅ groups"}, {"frequency_cm-1": 390, "symmetry": "B3g", "area_percent_of_strongest": 33, "kinetic_energy_and_motion": "C 86%; bends C₆F₅ groups"}, {"frequency_cm-1": 411, "symmetry": "B2g", "area_percent_of_strongest": 12, "kinetic_energy_and_motion": "C 85%; bends C₆F₅ groups"}, {"frequency_cm-1": 449, "symmetry": "B1g", "area_percent_of_strongest": 17, "kinetic_energy_and_motion": "F 68%, C 32%; bends C₆F₅ groups"}, {"frequency_cm-1": 486, "symmetry": "Ag", "area_percent_of_strongest": 52, "kinetic_energy_and_motion": "F 67%, C 33%; bends C₆F₅ groups"}, {"frequency_cm-1": 586, "symmetry": "Ag", "area_percent_of_strongest": 55, "kinetic_energy_and_motion": "F 84%, C 16%; bends C₆F₅ groups"}, {"frequency_cm-1": 603, "symmetry": "B3g", "area_percent_of_strongest": "<1", "kinetic_energy_and_motion": "C 97%; bends C₆F₅ groups"}, {"frequency_cm-1": 667, "symmetry": "B2g", "area_percent_of_strongest": "<1", "kinetic_energy_and_motion": "C 96%; bends C₆F₅ groups"}, {"frequency_cm-1": 725, "symmetry": "B3g", "area_percent_of_strongest": 1, "kinetic_energy_and_motion": "C 98%; bends C₆F₅ groups"}, {"frequency_cm-1": 739, "symmetry": "B1g", "area_percent_of_strongest": 2, "kinetic_energy_and_motion": "C 83%, F 17%; bends C₆F₅ groups"}, {"frequency_cm-1": 757, "symmetry": "Ag", "area_percent_of_strongest": 28, "kinetic_energy_and_motion": "C 65%, F 35%; stretches Ag–C"}, {"frequency_cm-1": 972, "symmetry": "B1g", "area_percent_of_strongest": 6, "kinetic_energy_and_motion": "C 56%, F 44%; stretches C–C"}, {"frequency_cm-1": 1074, "symmetry": "Ag", "area_percent_of_strongest": "<1", "kinetic_energy_and_motion": "C 68%, F 32%"}, {"frequency_cm-1": 1105, "symmetry": "B1g", "area_percent_of_strongest": 4, "kinetic_energy_and_motion": "C 66%, F 34%; stretches C–F"}, {"frequency_cm-1": 1253, "symmetry": "Ag", "area_percent_of_strongest": 6, "kinetic_energy_and_motion": "C 83%, F 17%; stretches C–F"}, {"frequency_cm-1": 1346, "symmetry": "Ag", "area_percent_of_strongest": 50, "kinetic_energy_and_motion": "C 89%; stretches C–F"}, {"frequency_cm-1": 1361, "symmetry": "B1g", "area_percent_of_strongest": 3, "kinetic_energy_and_motion": "C 100%; stretches C–C antisymmetrically"}, {"frequency_cm-1": 1451, "symmetry": "B1g", "area_percent_of_strongest": 1, "kinetic_energy_and_motion": "C 94%"}, {"frequency_cm-1": 1513, "symmetry": "Ag", "area_percent_of_strongest": "<1", "kinetic_energy_and_motion": "C 90%; stretches C–F"}, {"frequency_cm-1": 1626, "symmetry": "B1g", "area_percent_of_strongest": "<1", "kinetic_energy_and_motion": "C 99%; stretches C–C"}, {"frequency_cm-1": 1644, "symmetry": "Ag", "area_percent_of_strongest": 90, "kinetic_energy_and_motion": "C 99%; stretches C–C"}], "optical_modes_by_where_symmetry_allows_them": {"Raman": "11Ag + 11B1g + 4B2g + 7B3g", "infrared": "8B1u + 12B2u + 11B3u", "neither Raman nor infrared": "5Au"}, "mean_electronic_permittivity": 3.03}, "ground_state": {"method": "r²SCAN+rVV10", "program": "dft", "energy_above_hull_meV_per_atom": 391, "magnetic_order": "none"}, "notes_on_the_results": {"notes": ["Its lines under 50 cm⁻¹ aren't counted among the strongest, in the shares or in the efficiencies. They lie close to the laser's own line, and their areas go nearly as the inverse square of an unsure frequency. As calculated, and in percent of the strongest line above 50 cm⁻¹, the area is 126 at 35 cm⁻¹.", "The line at 1644 cm⁻¹ is 90% as strong as the strongest, so a small error could make them change places.", "In the vibration at 109 cm⁻¹, with the largest move of an atom taken as 0.1 Å, the first-order changes of length include −0.02 to +0.02 Å for Ag–C (2.19 Å long).", "For the three strongest lines above 50 cm⁻¹, the sites with at least 15% of the kinetic energy are: F2 (45%) and F3 (22%) in the B3g line at 109 cm⁻¹; C4 (49%) and C3 (36%) in the Ag line at 1644 cm⁻¹; F3 (50%) and F1 (33%) in the Ag line at 586 cm⁻¹. An element's sites are numbered in the structure's order.", "In its harmonic spectrum, by frozen waves, a mode at Γ or on the zone's boundary is too soft, beside the calculation's noise, to be sure of its frequency or that it's real."]}, "run_times": {"this_property": ["r²SCAN+rVV10 finite-difference Γ-point phonons with their ground state (24 atoms, 32 k-points): 86 s on 16 vCPUs (AMD EPYC).", "r²SCAN DFPT permittivity and Born charges with their ground state (24 atoms, 32 k-points, further k-points of its own for the field's response): 15 s on 16 vCPUs (AMD EPYC).", "r²SCAN DFPT Raman tensors and χ⁽²⁾ with their ground state (24 atoms, 3×3×3 k-mesh, 96-point k-mesh for the density and further k-points of its own for the field's response): 67 s on 16 vCPUs (AMD EPYC).", "Together these used 45 vCPU-minutes."]}}